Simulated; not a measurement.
{"formula": "CsAuI3", "space_group": "I4/mmm", "property": "relaxed structure and ground state", "method": {"name": "BEEF-vdW", "program": "VASP 6.6.1", "in_general": "The crystal is relaxed with density functional theory in VASP, a plane-wave PAW code, using BEEF-vdW, a nonlocal van der Waals functional that was trained on molecules, solids and surfaces, with spin. DFT starts from a learned potential's guess (PET-MAD or PET-OMat) where that lies near the starting structure, and from the starting structure too where the guess goes far. A few collinear magnetic orders are tried wherever a moment survives, and the relaxation keeps the starting symmetry unless such an order lowers it. All this is at 0 K, for perfectly ordered crystals, without zero-point energy, spin–orbit coupling or a Hubbard U. VASP gives the energies, forces and stresses, and our own optimiser moves the atoms and the cell, with the stress corrected for the finite cutoff.", "caveats": ["Spin–orbit coupling, which is left out, may narrow this gap. In our tests on 207 iodides, pooled over methods from PBE and r²SCAN to hybrids and G₀W₀, it took 0.2 eV off the gap in the median, and up to 0.5."]}, "values": {"volume_Å3_per_atom": 46.68, "density_g_per_cm3": 5.06, "formation_energy_eV_per_atom": -0.761, "band_gap_eV": 0.8, "least_direct_gap_eV": 0.83, "magnetic_order": "none"}, "structure": {"cell": {"a": 8.609, "c": 12.596}, "sites": [["Cs", "4d", 0, 0.5, 0.25], ["Au", "2a", 0, 0, 0], ["Au", "2b", 0, 0, 0.5], ["I", "4e", 0, 0, 0.2097], ["I", "8h", 0.2762, 0.2762, 0]], "relaxed_in": "BEEF-vdW", "starting_structure": "a measured one from the Crystallography Open Database", "before_relaxation": {"space_group": "I4/mmm", "cell": {"a": 8.284, "c": 12.092}, "sites": [["Cs", "4d", 0, 0.5, 0.25], ["Au", "2a", 0, 0, 0], ["Au", "2b", 0, 0, 0.5], ["I", "4e", 0, 0, 0.2139], ["I", "8h", 0.2742, 0.2742, 0]]}}, "measured": ["Measured at 297 K: a = 8.284 Å and c = 12.092 Å (Matsushita et al., Acta Crystallographica C, 1997; COD 2006239). The relaxed volume is 12.5% larger. In the measured cell, the relaxed fractional coordinates put every atom within 0.06 Å of its measured place."], "notes_on_the_results": {"notes": ["Relaxed CsAuI₃: space group I4/mmm, 10 atoms in the primitive cell, 46.68 Å³ per atom, 5.06 g/cm³", "Neighbours: Cs has 12 I (4 at 4.33 and 8 at 4.39 Å) [CsI₁₂ cuboctahedron]. Au1 has 6 I (2 at 2.64 and 4 at 3.36 Å, the nearest two 180° apart). Au2 has 4 I at 2.73 Å [AuI₄ square]. I1 has 1 Au at 2.64 Å and 4 Cs at 4.33 Å. I2 has 2 Au at 2.73 and 3.36 Å (180° apart) and 4 Cs at 4.39 Å.", "Formation energy: −0.761 eV per atom, from bcc Cs (space group Im-3m), fcc Au (space group Fm-3m) and solid I₂ (space group Cmce).", "Magnetism: no moments survive from a start with parallel spins.", "Band gap (BEEF-vdW): 0.80 eV, indirect, from Γ to a point near k = (0.5, 0, 0.03). The least direct gap is 0.83 eV, at a point near k = (0.48, 0, 0.27). Spin–orbit coupling, which is left out, may narrow this gap. In our tests on 207 iodides, pooled over methods from PBE and r²SCAN to hybrids and G₀W₀, it took 0.2 eV off the gap in the median, and up to 0.5. Here k is in the reciprocal axes of the conventional cell."]}, "run_times": {"this_calculation": ["VASP, BEEF-vdW single point, 2 runs (10 atoms): 94 s (4×4×4 k-mesh) and 98 s (16 k-points, spin-polarised, light settings) on 16 vCPUs.", "The learned potential PET-OMat, finite-difference Hessian to precondition DFT's relaxation, 2 runs (10 atoms): 8 to 9 s each on 4 vCPUs (Intel Xeon).", "VASP, BEEF-vdW relaxation, 2 runs (10 atoms): 4.0 min (75 k-points, 3 steps) and 7.2 min (3×3×3 k-mesh, 4 steps) on 16 vCPUs.", "VASP, BEEF-vdW single point with band energies (10 atoms, 75 k-points, bands at 81 k-points): 4.1 min on 16 vCPUs (Intel Xeon).", "Together these used 5.0 vCPU-hours."]}}